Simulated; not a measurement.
{"formula": "Mg2SnGeP4", "space_group": "I-4", "property": "surface energy and band edges", "of": {"face": "(1 0 1)", "terminations": ["half a plane of P, with Mg at 0.75 Å, P at 1.52 Å and Sn at 2.04 Å beneath it as cut", "half a plane of P, with Mg at 0.54 Å beneath it as cut"]}, "method": {"name": "r²SCAN on a slab, with HSE06 for the band edges that are marked so", "program": "dft", "known_error": "In our tests on ten faces, ionisation energies were on average 0.4 eV off in HSE06 and 0.8 in r²SCAN, and up to 1.1 and 1.7 too low (MgO), and seven faces' affinities 0.3 and 0.4 eV off on average, and up to 0.9 and 1.2; the surface energy is untested."}, "notes": ["The band edges are the crystal's own, and leave out the face's states in the gap, which either side may hold.", "The cut leaves half of one plane on each side, and a face that ends in a whole plane can have very different values.", "The cut breaks 8.2 Mg–P (2.53 to 2.56 Å), 1.4 Ge–P (2.34 Å) and 1.4 Sn–P (2.52 Å) bonds per nm², for the two new faces together.", "The slab's two sides differ, so its energy and stress are their means, and any pair of numbers is in the order of the terminations.", "The slab is bare and stoichiometric. A learned potential (PET-OMat) chose its cut and starting positions, from which r²SCAN relaxed it, with its middle held. A reconstruction may have been missed.", "The values leave out spin–orbit coupling.", "The remaining notes are on the crystal's structure and ground state.", "The gap in r²SCAN is typically 20 to 30% too narrow, by our tests."], "caution": "Some of these results are doubtful; see the notes after them.", "values": {"mean_surface_energy_J_per_m2": 0.91, "ionisation_energy_eV": [4.97, 5.6], "electron_affinity_eV": [3.09, 3.72], "ionisation_energy_hse06_eV": [5.21, 5.87], "electron_affinity_hse06_eV": [2.94, 3.6], "filled_surface_states_above_valence_top_eV": 0.61, "empty_surface_states_below_conduction_bottom_eV": 0.6, "mean_tensile_surface_stress_averaged_over_directions_N_per_m": 1.4, "outer_atoms_move_out_from_slab_middle_A": [{"P": -0.44}, {"P": 0.19}]}, "structure": {"cell": {"a": 5.827, "c": 11.085}, "sites": [["Mg", "2a", 0, 0, 0], ["Mg", "2c", 0, 0.5, 0.25], ["Sn", "2b", 0, 0, 0.5], ["Ge", "2d", 0, 0.5, 0.75], ["P", "8g", 0.2329, 0.2652, 0.6309]], "relaxed_in": "r²SCAN", "starting_structure": "a calculated one from the Open Quantum Materials Database", "slab": {"atoms": 64, "thickness_A": 20.6, "surface_cell": {"a": 6.91, "b": 10.75, "gamma": 100.7}}}, "ground_state": {"method": "r²SCAN", "program": "dft", "energy_above_hull_meV_per_atom": 7, "magnetic_order": "none"}, "notes_on_the_results": {"notes": ["Relaxing forms new P–P bonds of 2.25 Å.", "It moves Mg atoms by up to 1.6 Å, so the values are of a face that has rearranged, and may no longer end as it was cut.", "The face's states suggest that broken Ge–P bonds are left dangling, and a face that rebonds can have a far lower energy and other band edges."]}, "run_times": {"this_property": ["The learned potential PET-OMat, first guess at the structure, which DFT may not use (8 atoms): 12 s on 4 vCPUs (Intel Xeon).", "The learned potential PET-OMat, screening and relaxations of candidate slabs, 3 runs (at most 128 atoms): from 49 s (1 face) to 7.6 min (14 faces) on 16 vCPUs, summing to 10 min.", "r²SCAN single point, 20 runs: from 12 s (16 atoms, 105 k-points) to 5.4 min (64 atoms, 48 k-points, cell with vacuum) on 16 vCPUs (AMD EPYC), summing to 21 min.", "r²SCAN single point, 6 runs: from 10 s (8 atoms, 54 k-points) to 35 s (24 atoms, 9 k-points, cell with vacuum) on 4 vCPUs (AMD EPYC), summing to 1.9 min.", "r²SCAN relaxation in a fixed cell, 6 runs (cell with vacuum): from 22 s (24 atoms, 9 k-points, 7 steps) to 2.8 min (64 atoms, 12 k-points, 7 steps) on 16 vCPUs (AMD EPYC), summing to 6.6 min.", "r²SCAN single point with band energies, 3 runs (cell with vacuum): from 42 s (40 atoms, 9 k-points, bands at 20 k-points) to 2.8 min (64 atoms, 15 k-points, bands at 17 k-points) on 16 vCPUs (AMD EPYC), summing to 6.1 min.", "r²SCAN single point with band energies (8 atoms, 4×4×4 k-mesh, bands at 1 k-point): 9 s on 4 vCPUs (AMD EPYC).", "HSE06 single point with band energies (8 atoms, 4×4×4 k-mesh, bands at 2 k-points): 16 s on 16 vCPUs (AMD EPYC).", "HSE06 single point, 3 runs (cell with vacuum): from 1.9 min (24 atoms, 4 k-points) to 24 min (48 atoms, 6 k-points) on 16 vCPUs (AMD EPYC), summing to 49 min.", "Together these used 25 vCPU-hours.", "These runs were for 5 cuts of its faces together."]}}